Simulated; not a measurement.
{"subject": "A step of wet etching: the Ga–P bond of Ga(OH)₂(H₂O)–PH₂, attacked in water by HF₂⁻, with 3 further water molecules", "context": "The cluster is a free molecule that stands for one site of GaP, with no lattice to hold it. A metal starts with at most four neighbours here, fewer than it has in many solids, and so may react far more easily than its film. Its levels include its uptake of water, which is taken to be fast, so they aren't like for like with a nonmetal's. It can take up only the case's own few waters, which it shares with any second metal, so it may still have too few. The etchant is met in buffered and dilute HF. Clusters and etchants are crossed systematically, so this needn't be a workable etch, and one step's rate isn't a film's etch rate.", "cluster_smiles": "[OH][Ga:1]([OH])(<-[OH2])[PH2:2]", "etchant_smiles": "[F-:3].F", "numbered_atoms": "1 is the centre, 2 leaves it, and 3 or an atom like it attacks. Protons on N, O, S and halogens are free to move, so the names are of the starting forms.", "total_charge": -1, "method": {"search": "A learned potential (OrbMol-v2), with a correction for the solvent that we fitted to DFT, searched at random for the complexes, intermediates and saddles, with protons passing directly or by way of the other molecules. It kept only paths on which the named etchant breaks the named bond, though a water may bind the centre too, and which leave the cluster's other bonds whole. So an attack by another of the molecules, on another bond or on a capping group may be faster. Most of that search ran on a quicker network that we taught to copy the potential, which then refined the lowest. A second search tried more of the waters on each metal, and other ways of sharing them and their protons, at the minima and saddles of the likelier paths, and a third did so again at those that then seemed to decide the barrier. DFT converged those that seemed clearly lower, and ωB97M-V chose among them. B3LYP-D4 binds each of a metal's ligands about 10 kJ/mol more weakly than ωB97M-V. That, and its liking for H₃O⁺, were then allowed for in choosing those forms, the paths and the side wells. All structures are closed shells, so no path by way of radicals, or of the solid's own electrons and holes, was searched.", "structures_and_vibrations": "B3LYP-D4 in PySCF, in a C-PCM continuum of water with SMD's radii (but at least 2 Å for metals), then converged the lowest candidates, followed each saddle downhill to both its ends by relaxations in short steps, and gave the vibrations, by differences of its forces. Its basis is def2-SVP on H to F, and def2-TZVP on heavier atoms without the main groups' f functions, with diffuse functions on N, chalcogens and halogens. Every structure, vibration and energy here is from DFT or beyond. ", "energies": "Final energies are single points by PySCF, in the def2-TZVPD basis with density fitting, in SMD's continuum of water at 25 °C, with SMD18's radii for Br and I and at least 2 Å for each metal. Elements past Kr have def2's scalar-relativistic core potentials, and there is no other relativity, no spin–orbit coupling and no counterpoise correction. The second continuum is C-PCM, with 1.2 times the van der Waals radii (1.32 Å for H, and at least 2.4 Å for metals) and no surface tensions. The values in a vacuum are on the same structures. There most ions with two or more negative charges don't bind their last electrons, which only the basis holds in. CCSD(T) is a composite estimate of its basis limit in a vacuum, with ωB97M-V's solvation energy added: Hartree–Fock in quadruple zeta, MP2's correlation extrapolated from triple and quadruple zeta (both by PySCF), and Psi4's DLPNO-CCSD(T) less its local MP2 in triple zeta, with its normal cut-offs, but for a tight one on pairs and looser ones on triples. The bases are jun-cc-pV(n+d)Z for H, B to F and Al to Cl, cc-pwCVnZ for the d block, and aug-cc-pwCVnZ less its highest diffuse shell for the heavier p block, with core potentials from Cu on. The d block's outer cores and the heavier p block's d shells are correlated, and other cores are frozen. On 14 small reactions of ours, the local approximation was 0.014 eV (0.6% of their mean size) from canonical CCSD(T) on average, and at most 0.04 eV (3%), and bound every complex a little too weakly.", "charges_and_bond_orders": "Charges, Wiberg's bond orders (both in intrinsic atomic orbitals) and frontier levels are ωB97M-V's in SMD. Atoms are numbered by their lines in that point's own structure, and angles are in degrees.", "free_energies": "A free energy adds to each method's energy the zero-point and thermal terms of a rigid rotor and harmonic oscillator, with Grimme's free-rotor entropy for soft modes, at 1 mol/L. Each state is the lowest arrangement that was found for it, with no symmetry number or entropy of conformers, so values are for one bond. Changes of conformer and of hydrogen bonds, the moves of protons away from an intermediate's centre or within the reactants' and products' complexes, and a metal's uptake of water are all taken to be fast.", "barriers_and_rates": "The barrier is the largest rise in free energy along the path, from the separate reactants, their complex, or any intermediate that is reached before that rise's top. B3LYP-D4, with estimated thermal terms, judges which minima off the path are so reached. But where such a minimum seemed deep enough to raise the barrier, and its way in lay within about 30 kJ/mol of that top, ωB97M-V at 25 °C settles it for all methods. Every method's barrier is along the path that is lowest by ωB97M-V, which needn't be its own lowest. Rates are Eyring's, with no tunnelling or recrossing. The continuum is that of pure water at 25 °C at every temperature, which is a rough stand-in for a hot or concentrated bath, and its own entropy is counted in the energy. Bringing molecules together costs a gas's entropy here, so a barrier from the separate reactants probably grows too fast with temperature, by roughly 15 kJ/mol in 100 K, and these rates give no reliable activation energy."}, "known_errors": "These calculations missed their check against measurements, in every method. On 31 measured rates of molecules in water, ωB97M-V's barriers are 13 kJ/mol (17%) off on average, which is over a hundredfold in rate. It orders 49 of 53 clearly different pairs of molecules' rates rightly, but its differences are about as far off as the measured ones are large. Against 19 etch rates of Si, Ge and their compounds, each taken as one site's barrier, it's 27 kJ/mol (30%) off, and orders only 16 of 21 clear pairs rightly, so it doesn't predict selectivities. Its 22 activation energies are 30 kJ/mol (51%) too low on average. No molecule tested an oxidation, fluoride's attack on Si, or any bond of Si or Ge but Si–O, and nothing tested HfO₂, ZrO₂, a low-k film or any III–V compound but AlN. For metals, ωB97M-V's barriers are 15 kJ/mol (29%) too low on average for eight exchanges on dissolved Al and Ga. Against nine etch rates of metals' oxides they are 44 (54%) too low, and order only 8 of 14 clear pairs rightly. In our own tests, three new searches in place of the one, with an earlier and less thorough way of following them up, moved 102 barriers by 4 kJ/mol (6%) on average, 13 of them by over 10, and by at most 26. Converging and vibrating the structures again in a triple-zeta basis on every atom moved 21 smaller cases' barriers by 1.2 kJ/mol (1.4%) on average, and by at most 4. The forces leave out the grid's response. Adding it, on a finer grid, moved 34 structures' free energies by 0.3 kJ/mol on average (0.4% of a typical barrier), and by at most 3.", "separate_reactants": {"about": "The zero of every level is the cluster alone at 1 mol/L, and the etchant together with its waters at 1 mol/L, each in the continuum. Its metal has taken up no more water there, so the other levels include any that it then binds. The etchant's waters are arranged as in a further search, for forms with fewer hydrogen bonds, whose softer vibrations lower the free energy. ", "cluster": {"centre": "Ga2", "centre's_charge": 1.12, "centre's_neighbours": [{"atoms": "Ga2–P5", "group": "PH₂, which leaves", "length_ang": 2.334, "bond_order": 0.93, "charge": -0.23}, {"atoms": "Ga2–O1", "group": "OH", "length_ang": 1.851, "bond_order": 0.69, "charge": -0.94, "hydrogen_bonds_accepted": 0, "angle_from_the_leaving_atom": 122}, {"atoms": "Ga2–O3", "group": "OH", "length_ang": 1.849, "bond_order": 0.69, "charge": -0.94, "hydrogen_bonds_accepted": 0, "angle_from_the_leaving_atom": 123}, {"atoms": "Ga2–O4", "group": "OH₂", "length_ang": 2.085, "bond_order": 0.33, "charge": -0.68, "hydrogen_bonds_accepted": 0, "angle_from_the_leaving_atom": 106}], "highest_filled_eV": -9.185, "lowest_empty_eV": 0.52}, "etchant_with_its_waters": {"molecules": "HF₂⁻ + 3 H₂O", "highest_filled_eV": -11.33, "imaginary_modes_counted_as_real_per_cm": ["52i"]}}, "mechanism": "binding first: the metal takes a new group, beside its waters or in place of one, and the bond breaks afterwards", "lowest_path_found": [{"point": "the reactants' complex", "molecules": "GaH₇PO₃⁺ + 2 F⁻ + 3 H₂O", "free_energy_at_25_C_kJ_per_mol": {"ωB97M-V": 4.2, "PBE0-D3(BJ)": -7.6, "r²SCAN-D4": -14.1, "LC-ωPBE-D3(BJ)": 2.5, "ωB97M-V in C-PCM": -7.3}, "energy_without_thermal_terms_by_ωB97M-V_kJ_per_mol": -78.7, "centre": "Ga2", "centre's_charge": 1.11, "centre's_neighbours": [{"atoms": "Ga2–P5", "group": "PH₂, which leaves", "length_ang": 2.328, "bond_order": 0.97, "charge": -0.2}, {"atoms": "Ga2–O1", "group": "OH₂", "length_ang": 1.959, "bond_order": 0.46, "charge": -0.74, "hydrogen_bonds_accepted": 0, "angle_from_the_leaving_atom": 113}, {"atoms": "Ga2–O3", "group": "OH", "length_ang": 1.851, "bond_order": 0.68, "charge": -0.89, "hydrogen_bonds_accepted": 1, "angle_from_the_leaving_atom": 123}, {"atoms": "Ga2–O4", "group": "OH₂", "length_ang": 1.938, "bond_order": 0.49, "charge": -0.76, "hydrogen_bonds_accepted": 0, "angle_from_the_leaving_atom": 112}]}, {"point": "saddle 1", "what": "Between the two ends of its descents, Ga2–F6 forms and H11 moves from F7 to O1.", "unstable_mode_per_cm": "128i", "that_mode_mostly_changes": ["Ga2–F6"], "free_energy_at_25_C_kJ_per_mol": {"ωB97M-V": 35.4, "PBE0-D3(BJ)": 28.6, "r²SCAN-D4": 17.0, "LC-ωPBE-D3(BJ)": 38.7, "ωB97M-V in C-PCM": 18.8}, "energy_without_thermal_terms_by_ωB97M-V_kJ_per_mol": -52.7, "centre": "Ga2", "centre's_charge": 1.09, "centre's_neighbours": [{"atoms": "Ga2–P5", "group": "PH₂, which leaves", "length_ang": 2.327, "bond_order": 0.96, "charge": -0.2}, {"atoms": "Ga2–O1", "group": "OH₂", "length_ang": 1.98, "bond_order": 0.44, "charge": -0.75, "hydrogen_bonds_accepted": 0, "angle_from_the_leaving_atom": 110}, {"atoms": "Ga2–O3", "group": "OH", "length_ang": 1.859, "bond_order": 0.66, "charge": -0.89, "hydrogen_bonds_accepted": 1, "angle_from_the_leaving_atom": 125}, {"atoms": "Ga2–O4", "group": "OH₂", "length_ang": 1.98, "bond_order": 0.43, "charge": -0.73, "hydrogen_bonds_accepted": 0, "angle_from_the_leaving_atom": 116}, {"atoms": "Ga2–F6", "group": "F", "length_ang": 2.531, "bond_order": 0.16, "charge": -0.7, "hydrogen_bonds_accepted": 2, "angle_from_the_leaving_atom": 86}], "other_changing_bonds": [{"atoms": "O1–H11", "length_ang": 1.1, "bond_order": 0.54}, {"atoms": "F7–H11", "length_ang": 1.279, "bond_order": 0.29}]}, {"point": "intermediate 1", "what": "an intermediate with the bond whole, and a new group other than water on the metal", "molecules": "GaH₅PO₂F + F⁻ + 4 H₂O", "free_energy_at_25_C_kJ_per_mol": {"ωB97M-V": -12.8, "PBE0-D3(BJ)": -19.3, "r²SCAN-D4": -25.7, "LC-ωPBE-D3(BJ)": -9.6, "ωB97M-V in C-PCM": -23.3}, "energy_without_thermal_terms_by_ωB97M-V_kJ_per_mol": -96.7, "centre": "Ga2", "centre's_charge": 1.14, "centre's_neighbours": [{"atoms": "Ga2–P5", "group": "PH₂, which leaves", "length_ang": 2.33, "bond_order": 0.95, "charge": -0.21}, {"atoms": "Ga2–O1", "group": "OH", "length_ang": 1.874, "bond_order": 0.6, "charge": -0.86, "hydrogen_bonds_accepted": 2, "angle_from_the_leaving_atom": 122}, {"atoms": "Ga2–O4", "group": "OH₂", "length_ang": 1.939, "bond_order": 0.49, "charge": -0.74, "hydrogen_bonds_accepted": 0, "angle_from_the_leaving_atom": 111}, {"atoms": "Ga2–F6", "group": "F", "length_ang": 1.855, "bond_order": 0.53, "charge": -0.62, "hydrogen_bonds_accepted": 1, "angle_from_the_leaving_atom": 113}]}, {"point": "saddle 2", "what": "Between the two ends of its descents, H17 moves from F7 to P5.", "unstable_mode_per_cm": "655i", "that_mode_mostly_changes": ["F7–H17", "P5–H17"], "free_energy_at_25_C_kJ_per_mol": {"ωB97M-V": 44.9, "PBE0-D3(BJ)": 30.9, "r²SCAN-D4": 20.6, "LC-ωPBE-D3(BJ)": 36.4, "ωB97M-V in C-PCM": 33.1}, "energy_without_thermal_terms_by_ωB97M-V_kJ_per_mol": -35.4, "centre": "Ga2", "centre's_charge": 1.22, "centre's_neighbours": [{"atoms": "Ga2–P5", "group": "PH₃, which leaves", "length_ang": 2.364, "bond_order": 0.76, "charge": 0.06}, {"atoms": "Ga2–O1", "group": "OH", "length_ang": 1.861, "bond_order": 0.63, "charge": -0.86, "hydrogen_bonds_accepted": 2, "angle_from_the_leaving_atom": 109}, {"atoms": "Ga2–O3", "group": "OH", "length_ang": 1.862, "bond_order": 0.63, "charge": -0.91, "hydrogen_bonds_accepted": 1, "angle_from_the_leaving_atom": 109}, {"atoms": "Ga2–F6", "group": "F", "length_ang": 1.839, "bond_order": 0.57, "charge": -0.64, "hydrogen_bonds_accepted": 0, "angle_from_the_leaving_atom": 112}], "other_changing_bonds": [{"atoms": "P5–H17", "length_ang": 1.588, "bond_order": 0.66}, {"atoms": "F7–H17", "length_ang": 1.288, "bond_order": 0.27}]}, {"point": "intermediate 2", "what": "an intermediate with the bond whole, and a new group other than water on the metal", "molecules": "GaH₇PO₃F + F⁻ + 3 H₂O", "free_energy_at_25_C_kJ_per_mol": {"ωB97M-V": 5.0, "PBE0-D3(BJ)": 9.7, "r²SCAN-D4": -8.5, "LC-ωPBE-D3(BJ)": 6.9, "ωB97M-V in C-PCM": -8.9}, "energy_without_thermal_terms_by_ωB97M-V_kJ_per_mol": -76.1, "centre": "Ga2", "centre's_charge": 1.25, "centre's_neighbours": [{"atoms": "Ga2–P5", "group": "PH₃, which leaves", "length_ang": 2.707, "bond_order": 0.42, "charge": 0.22}, {"atoms": "Ga2–O1", "group": "OH", "length_ang": 1.848, "bond_order": 0.66, "charge": -0.92, "hydrogen_bonds_accepted": 1, "angle_from_the_leaving_atom": 84}, {"atoms": "Ga2–O3", "group": "OH", "length_ang": 1.863, "bond_order": 0.63, "charge": -0.9, "hydrogen_bonds_accepted": 1, "angle_from_the_leaving_atom": 93}, {"atoms": "Ga2–O4", "group": "OH₂", "length_ang": 2.035, "bond_order": 0.38, "charge": -0.72, "hydrogen_bonds_accepted": 0, "angle_from_the_leaving_atom": 174}, {"atoms": "Ga2–F7", "group": "F", "length_ang": 1.844, "bond_order": 0.54, "charge": -0.65, "hydrogen_bonds_accepted": 0, "angle_from_the_leaving_atom": 84}]}, {"point": "saddle 3", "what": "Between the two ends of its descents, Ga2–P5 breaks.", "unstable_mode_per_cm": "43i", "that_mode_mostly_changes": ["Ga2–P5"], "free_energy_at_25_C_kJ_per_mol": {"ωB97M-V": -1.4, "PBE0-D3(BJ)": 7.0, "r²SCAN-D4": -10.9, "LC-ωPBE-D3(BJ)": 4.6, "ωB97M-V in C-PCM": -12.2}, "energy_without_thermal_terms_by_ωB97M-V_kJ_per_mol": -78.4, "note": "By ωB97M-V, with the thermal terms, it lies under a neighbouring minimum, and so is no barrier from that side.", "centre": "Ga2", "centre's_charge": 1.31, "centre's_neighbours": [{"atoms": "Ga2–P5", "group": "PH₃, which leaves", "length_ang": 3.1, "bond_order": 0.23, "charge": 0.13}, {"atoms": "Ga2–O1", "group": "OH", "length_ang": 1.833, "bond_order": 0.68, "charge": -0.91, "hydrogen_bonds_accepted": 1, "angle_from_the_leaving_atom": 79}, {"atoms": "Ga2–O3", "group": "OH", "length_ang": 1.834, "bond_order": 0.71, "charge": -0.93, "hydrogen_bonds_accepted": 0, "angle_from_the_leaving_atom": 87}, {"atoms": "Ga2–O4", "group": "OH₂", "length_ang": 1.975, "bond_order": 0.43, "charge": -0.72, "hydrogen_bonds_accepted": 0, "angle_from_the_leaving_atom": 175}, {"atoms": "Ga2–F7", "group": "F", "length_ang": 1.849, "bond_order": 0.51, "charge": -0.62, "hydrogen_bonds_accepted": 1, "angle_from_the_leaving_atom": 77}]}, {"point": "the products' complex", "molecules": "GaH₂O₂F₂⁻ + H₃P + 4 H₂O", "free_energy_at_25_C_kJ_per_mol": {"ωB97M-V": -36.4, "PBE0-D3(BJ)": -27.7, "r²SCAN-D4": -42.0, "LC-ωPBE-D3(BJ)": -28.0, "ωB97M-V in C-PCM": -52.2}, "energy_without_thermal_terms_by_ωB97M-V_kJ_per_mol": -108.9, "centre": "Ga2", "centre's_charge": 1.43, "centre's_neighbours": [{"atoms": "Ga2–P5", "group": "PH₃, which leaves", "length_ang": 4.078, "bond_order": 0, "charge": 0.04}, {"atoms": "Ga2–O1", "group": "OH", "length_ang": 1.839, "bond_order": 0.66, "charge": -0.89, "hydrogen_bonds_accepted": 1}, {"atoms": "Ga2–O3", "group": "OH", "length_ang": 1.842, "bond_order": 0.67, "charge": -0.9, "hydrogen_bonds_accepted": 1}, {"atoms": "Ga2–F6", "group": "F", "length_ang": 1.846, "bond_order": 0.52, "charge": -0.62, "hydrogen_bonds_accepted": 1}, {"atoms": "Ga2–F7", "group": "F", "length_ang": 1.826, "bond_order": 0.57, "charge": -0.64, "hydrogen_bonds_accepted": 0}]}], "barrier": {"at_25_C_kJ_per_mol": {"ωB97M-V": 79.6, "PBE0-D3(BJ)": 66.9, "r²SCAN-D4": 64.7, "LC-ωPBE-D3(BJ)": 60.5, "ωB97M-V in C-PCM": 85.6}, "range_over_the_methods_kJ_per_mol": 25.1, "that_range_as_percent_of_ωB97M-V's_barrier": 32, "by_ωB97M-V_it_runs": "from intermediate 3, a side well that is reached more easily than that top, to saddle 2", "its_parts_by_ωB97M-V_kJ_per_mol": {"energy_in_a_vacuum": 110.4, "the_continuum": -23.2, "zero_point_energy": -11.8, "thermal_enthalpy": -3.6, "minus_T_times_entropy": 7.8}, "the_same_rise_by_the_structures'_B3LYP-D4_kJ_per_mol": 66.6}, "rates": [{"celsius": 25, "barrier_by_ωB97M-V_kJ_per_mol": 79.6, "log10_of_the_rate_per_second_with_1_mol_per_L_of_etchant": {"ωB97M-V": -1.1, "PBE0-D3(BJ)": 1.1, "r²SCAN-D4": 1.5, "LC-ωPBE-D3(BJ)": 2.2, "ωB97M-V in C-PCM": -2.2}}, {"celsius": 80, "barrier_by_ωB97M-V_kJ_per_mol": 80.7, "log10_of_the_rate_per_second_with_1_mol_per_L_of_etchant": {"ωB97M-V": 0.9, "PBE0-D3(BJ)": 2.8, "r²SCAN-D4": 3.1, "LC-ωPBE-D3(BJ)": 3.8, "ωB97M-V in C-PCM": 0.1}}], "other_minima": [{"point": "intermediate 3", "what": "an intermediate with the bond whole, and a new group other than water on the metal", "molecules": "GaH₃POF₂⁻ + 5 H₂O", "free_energy_at_25_C_kJ_per_mol": {"ωB97M-V": -34.7, "PBE0-D3(BJ)": -36.0, "r²SCAN-D4": -44.1, "LC-ωPBE-D3(BJ)": -24.1, "ωB97M-V in C-PCM": -52.5}, "energy_without_thermal_terms_by_ωB97M-V_kJ_per_mol": -122.6, "centre": "Ga2", "centre's_charge": 1.16, "centre's_neighbours": [{"atoms": "Ga2–P5", "group": "PH₂, which leaves", "length_ang": 2.333, "bond_order": 0.95, "charge": -0.22}, {"atoms": "Ga2–O3", "group": "OH", "length_ang": 1.871, "bond_order": 0.61, "charge": -0.86, "hydrogen_bonds_accepted": 2, "angle_from_the_leaving_atom": 123}, {"atoms": "Ga2–F6", "group": "F", "length_ang": 1.861, "bond_order": 0.51, "charge": -0.62, "hydrogen_bonds_accepted": 1, "angle_from_the_leaving_atom": 113}, {"atoms": "Ga2–F7", "group": "F", "length_ang": 1.866, "bond_order": 0.51, "charge": -0.62, "hydrogen_bonds_accepted": 1, "angle_from_the_leaving_atom": 112}]}], "ways_into_side_wells": [{"from": "intermediate 1", "to": "intermediate 3", "point": "saddle 4", "what": "Between the two ends of its descents, Ga2–F7 forms.", "unstable_mode_per_cm": "77i", "that_mode_mostly_changes": ["Ga2–F7"], "free_energy_at_25_C_kJ_per_mol": {"ωB97M-V": 9.9, "PBE0-D3(BJ)": 7.5, "r²SCAN-D4": -3.7, "LC-ωPBE-D3(BJ)": 15.6, "ωB97M-V in C-PCM": -10.4}, "energy_without_thermal_terms_by_ωB97M-V_kJ_per_mol": -73.5, "centre": "Ga2", "centre's_charge": 1.1, "centre's_neighbours": [{"atoms": "Ga2–P5", "group": "PH₂, which leaves", "length_ang": 2.329, "bond_order": 0.94, "charge": -0.22}, {"atoms": "Ga2–O1", "group": "OH₂", "length_ang": 1.98, "bond_order": 0.43, "charge": -0.72, "hydrogen_bonds_accepted": 0, "angle_from_the_leaving_atom": 113}, {"atoms": "Ga2–O3", "group": "OH", "length_ang": 1.859, "bond_order": 0.65, "charge": -0.89, "hydrogen_bonds_accepted": 1, "angle_from_the_leaving_atom": 129}, {"atoms": "Ga2–F6", "group": "F", "length_ang": 1.872, "bond_order": 0.51, "charge": -0.68, "hydrogen_bonds_accepted": 0, "angle_from_the_leaving_atom": 109}, {"atoms": "Ga2–F7", "group": "F", "length_ang": 2.701, "bond_order": 0.12, "charge": -0.69, "hydrogen_bonds_accepted": 2, "angle_from_the_leaving_atom": 76}]}], "net_reaction": {"about": "That bond's reaction with the neutral reagent, between separate molecules in the continuum with no explicit water, each at 1 mol/L but for water, which is pure. Against eight measured equilibria, ωB97M-V's net reactions are 28 kJ/mol (109%) too favourable for the four in which HF replaces a borate's OH, and 6 (47%) off on average for the rest. Against the NBS tables (Wagman et al., J. Phys. Chem. Ref. Data 11, Suppl. 2, 1982), ωB97M-V in SMD hydrates a lone HF 14 kJ/mol (43%) too weakly, and a water 4 kJ/mol (16%) too strongly, which by itself makes the side with HF too high.", "smiles": "F + [OH][Ga]([OH])(<-[OH2])[PH2] >> P + [OH][Ga]([OH])(<-[OH2])[F]", "free_energy_at_25_C_kJ_per_mol": {"ωB97M-V": -60.4, "PBE0-D3(BJ)": -49.2, "r²SCAN-D4": -60.1, "LC-ωPBE-D3(BJ)": -59.2, "CCSD(T)": -55.8, "ωB97M-V in C-PCM": -59.9}, "energy_without_thermal_terms_by_ωB97M-V_kJ_per_mol": -50.4}, "starts_in_the_search": 9364, "series": ["Ga(OH)₂(H₂O) bound to an element of group V, in which what changes is the group that leaves", "M(OH)₂(H₂O)–PH₂, in which what changes is the element M", "Ga(OH)₂(H₂O)–PH₂ with each etchant"], "structures_ang": {"the separate cluster": ["O -1.151 -0.376 1.801", "Ga -0.416 0.372 0.276", "O -0.012 2.095 0.812", "O 1.518 -0.405 0.326", "P -1.247 -0.120 -1.848", "H -1.547 -1.241 1.620", "H 0.282 2.644 0.070", "H 1.588 -1.322 0.006", "H 1.930 -0.399 1.209", "H -0.044 0.250 -2.509", "H -0.902 -1.498 -1.764"], "the reactants' complex": ["O -0.494 -0.872 -0.783", "Ga 1.205 0.030 -0.409", "O 1.141 1.587 -1.409", "O 0.820 0.657 1.384", "P 3.033 -1.409 -0.446", "F 0.502 -1.228 2.855", "F -2.473 0.583 -0.576", "O -1.479 1.975 1.367", "O -0.678 -2.708 1.111", "O -1.364 2.306 -2.311", "H -1.338 -0.273 -0.706", "H 1.815 1.592 -2.106", "H -0.023 1.204 1.412", "H 0.686 -0.155 2.062", "H 2.941 -1.628 -1.848", "H 2.250 -2.548 -0.110", "H -0.612 -1.625 -0.125", "H -1.373 2.884 1.047", "H -1.927 1.484 0.620", "H -0.109 -3.469 0.920", "H -0.204 -2.193 1.831", "H -1.885 1.708 -1.727", "H -0.436 2.098 -2.051"], "saddle 1": ["O 0.051 -2.290 -1.194", "Ga 1.049 -0.842 -0.286", "O 0.606 0.455 -1.542", "O -0.193 -0.749 1.254", "P 3.217 -1.545 0.187", "F 1.498 1.039 1.349", "F -2.279 -1.933 -1.515", "O 0.036 3.151 1.266", "O -2.569 -0.166 0.387", "O -1.478 2.058 -0.802", "H -1.029 -2.139 -1.346", "H 1.316 1.110 -1.618", "H 0.243 0.064 1.641", "H -1.149 -0.511 0.984", "H 3.005 -2.891 -0.223", "H 2.934 -1.805 1.555", "H 0.168 -3.155 -0.770", "H 0.658 2.363 1.299", "H 0.582 3.897 0.978", "H -2.561 -0.824 -0.360", "H -2.318 0.693 -0.036", "H -1.037 2.546 -0.067", "H -0.749 1.476 -1.140"], "intermediate 1": ["O -0.927 1.154 -0.530", "Ga 0.886 1.102 -0.062", "O -2.504 -0.302 1.234", "O 1.062 -0.713 0.598", "P 2.573 1.599 -1.590", "F 1.016 2.067 1.517", "F -0.377 -1.392 2.445", "O -1.287 -0.734 -2.435", "O 0.670 -2.339 -1.451", "O 0.163 0.821 3.826", "H -1.207 2.035 -0.823", "H -2.014 0.263 0.594", "H 0.946 -1.388 -0.138", "H 0.442 -1.009 1.392", "H 1.956 2.809 -2.013", "H 1.977 0.816 -2.617", "H -1.781 -0.749 1.734", "H -1.035 -0.353 -3.289", "H -1.189 0.010 -1.781", "H -0.068 -1.827 -1.876", "H 0.282 -3.191 -1.202", "H -0.064 -0.040 3.396", "H 0.480 1.359 3.073"], "saddle 2": ["O 0.902 0.106 -1.819", "Ga 0.025 1.602 -1.144", "O -1.807 1.378 -1.390", "O -2.449 -0.699 0.326", "P 0.468 1.782 1.171", "F 0.578 3.083 -2.083", "F -0.744 -0.450 2.502", "O -0.527 -2.156 -1.098", "O 0.821 -2.344 1.348", "O 2.773 -0.764 0.042", "H 1.110 0.184 -2.762", "H -2.297 2.184 -1.166", "H -2.275 0.098 -0.232", "H -1.897 -0.580 1.129", "H -0.069 3.008 1.608", "H 1.842 1.968 1.406", "H -0.148 0.575 2.000", "H -1.292 -1.731 -0.643", "H -0.005 -1.388 -1.432", "H 0.274 -1.697 1.848", "H 0.359 -2.406 0.479", "H 2.186 -0.434 -0.676", "H 2.171 -1.320 0.585"], "intermediate 2": ["O 0.272 0.495 -1.321", "Ga -0.820 -0.816 -0.612", "O -0.522 -1.664 1.019", "O -2.178 0.460 0.205", "P 0.830 -2.510 -1.930", "F -1.200 2.127 1.736", "F -2.133 -1.556 -1.675", "O -0.236 3.159 -0.456", "O 0.590 0.337 2.563", "O 2.434 0.566 0.427", "H -0.002 1.406 -1.077", "H 0.072 -2.425 0.947", "H -2.910 0.004 0.650", "H -1.799 1.150 0.877", "H 2.217 -2.509 -1.664", "H 0.877 -2.331 -3.329", "H 1.743 0.519 -0.276", "H 0.656 3.498 -0.293", "H -0.563 2.851 0.432", "H 0.209 -0.447 2.097", "H -0.041 1.062 2.328", "H 0.605 -3.904 -1.898", "H 1.899 0.529 1.251"], "saddle 3": ["O 0.137 0.540 -1.220", "Ga -0.988 -0.649 -0.394", "O -2.397 -1.507 -1.196", "O -2.074 0.537 0.753", "P 0.855 -2.595 -1.952", "F -0.762 2.083 2.090", "F -0.186 -1.625 0.955", "O -0.056 3.152 -0.205", "O 1.120 0.239 2.528", "O 2.585 0.475 0.091", "H -0.027 1.466 -0.930", "H -2.098 -2.212 -1.788", "H -2.719 0.069 1.308", "H -1.538 1.200 1.369", "H 0.779 -4.005 -1.827", "H 2.188 -2.472 -1.489", "H 1.769 0.461 -0.463", "H -0.319 2.843 0.701", "H -0.803 3.687 -0.514", "H 0.679 -0.518 2.092", "H 0.466 0.973 2.424", "H 1.168 -2.580 -3.334", "H 2.221 0.437 1.001"], "the products' complex": ["O 0.050 0.556 -1.562", "Ga -1.270 -0.596 -1.003", "O -2.695 0.420 -0.432", "O -1.790 1.692 1.840", "P 1.534 -2.739 -3.048", "F -0.678 -1.676 0.372", "F -1.744 -1.804 -2.288", "O -0.189 -0.441 2.766", "O 0.511 2.412 0.397", "O 2.099 1.036 2.141", "H 0.833 0.079 -1.877", "H -3.482 -0.120 -0.262", "H -1.296 0.962 2.279", "H -2.201 1.256 1.053", "H 2.934 -2.526 -3.168", "H 1.450 -2.206 -1.735", "H 1.178 -1.521 -3.686", "H -0.350 -0.952 1.945", "H 0.670 0.013 2.601", "H -0.315 2.288 0.922", "H 0.400 1.773 -0.351", "H 1.602 1.568 1.465", "H 2.749 0.527 1.633"], "intermediate 3": ["O 2.293 0.232 1.147", "Ga 0.017 -0.578 -1.980", "O -1.362 -0.054 -0.828", "O -1.270 -0.672 1.840", "P -0.220 -0.613 -4.300", "F 1.417 0.507 -1.410", "F 0.593 -2.222 -1.313", "O 0.326 1.588 2.436", "O -1.066 2.528 0.157", "O 0.987 -2.230 1.388", "H 1.947 -0.678 1.310", "H -2.233 -0.172 -1.237", "H -1.360 -0.473 0.874", "H -0.817 0.120 2.198", "H -1.424 -1.370 -4.250", "H -0.889 0.642 -4.339", "H 2.041 0.399 0.212", "H 1.128 1.158 2.036", "H 0.622 2.013 3.255", "H -0.586 2.334 0.989", "H -1.192 1.638 -0.246", "H 0.157 -1.762 1.645", "H 0.891 -2.335 0.416"], "saddle 4": ["O 0.519 -1.395 0.752", "Ga 0.902 -0.466 -0.954", "O 0.551 1.346 -0.734", "O 1.479 -0.050 2.800", "P 0.567 -1.819 -2.821", "F 2.734 -0.400 -0.570", "F -1.783 -0.644 -1.180", "O 1.230 2.355 1.614", "O -2.178 1.845 -1.469", "O -2.059 -1.878 0.978", "H 0.864 -0.909 1.566", "H -0.360 1.601 -0.984", "H 0.899 -0.071 3.576", "H 1.416 0.880 2.447", "H -0.065 -0.805 -3.588", "H 1.855 -1.593 -3.383", "H -0.442 -1.637 0.926", "H 2.068 2.826 1.489", "H 0.981 2.010 0.704", "H -2.127 0.848 -1.349", "H -2.675 2.170 -0.704", "H -2.082 -1.412 0.078", "H -2.293 -2.802 0.805"]}, "run_times": ["search by a learned potential (OrbMol-v2) plus a model of solvation, 6 runs (11 to 23 atoms): 83 to 1,869 s each on 16 vCPUs (AMD EPYC, Intel Xeon).", "convergence of saddles, with the descents to their ends, by B3LYP-D4 in C-PCM water, in PySCF, 4 runs (23 atoms): 385 to 764 s each on 8 vCPUs (AMD EPYC, Intel Xeon).", "relaxation of the lowest candidates by B3LYP-D4 in C-PCM water, in PySCF, 5 runs (23 atoms): 379 to 622 s each on 8 vCPUs (AMD EPYC, Intel Xeon).", "vibrations by B3LYP-D4 in C-PCM water, in PySCF, 9 runs (23 atoms): 477 to 1,153 s each on 16 vCPUs (AMD EPYC, Intel Xeon).", "def2-TZVPD single points in PySCF, in four functionals in SMD water, and in ωB97M-V also in C-PCM and a vacuum, 15 runs (2 to 23 atoms): 11 to 863 s each on 4 vCPUs (AMD EPYC, Intel Xeon).", "relaxation of the lowest candidates by B3LYP-D4 in C-PCM water, in PySCF, 8 runs (2 to 12 atoms): 12 to 141 s each on 4 vCPUs (AMD EPYC, Intel Xeon).", "vibrations by B3LYP-D4 in C-PCM water, in PySCF, 7 runs (2 to 12 atoms): 7 to 197 s each on 4 vCPUs (AMD EPYC, Intel Xeon).", "search by a learned potential (OrbMol-v2) plus a model of solvation, 3 runs (2 to 9 atoms): 11 to 130 s each on 4 vCPUs (AMD EPYC)."]}